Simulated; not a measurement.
{"material": "Pd(111) on Al₂SiO₅(101) (andalusite structure)", "family": "metal films on oxides and halides", "design": {"metal": "Pd(111)", "substrate": "Al2SiO5(101)"}, "interface": "Pd(111) on Al₂SiO₅(101) (andalusite structure)", "metal_structure": "fcc", "model": "A clean film on a clean face, at 0 K. It is strained to a common cell with at least six of its atoms to a layer, and never to a smaller one or a multiple of that, even where the two lattices match, so it usually meets the face at many different sites. The work of adhesion is the work to part them, or twice the metal's surface energy if that is less. The contact angle follows from it by the Young–Dupré equation.", "method": "r²SCAN+rVV10 with PAW at 450 eV, in the DFT code. The learned potential PET-MAD searched for the face's reconstruction and the film's placing, and DFT relaxed the lowest that it found, with the ceramic's lower half held and the film's outer layers rigid. There is no dipole correction. Each material's crystal and surface energy, and an insulator's band edges, were calculated once beforehand, and aren't among this design's timed runs.", "check_against_measurements": {"summary": "The work of adhesion was compared with published wetting, mostly read at second hand (Harding 1970, Ogino 1973, Li 1992, Gladkikh 2015, and others). Nearly all is of liquid drops, whose works were divided by 0.78, the median ratio of the liquids' measured tensions to the calculated surface energies. On 46 pairs, changes were 0.73 J/m² off, against 0.84 for predicting none, but changes of substrate alone were no better than predicting none, and Fe, Co and Ni on silica came out about 1 J/m² too low. So the least change is supported only for a change of metal. A single contact angle, fitted to all pairs, does better, at 0.60. Pairs that reacted in the laboratory were left out, though some are allowed here, such as Ti on MgO. The angle was not scored, and the height and the barrier are unchecked. Three pairs that were found later, on Y₂O₃ and BaTiO₃, were missed by 0.4 to 0.6 J/m², and leave those figures nearly as they are. Only 16 of the listed crystals were compared, so the rest are unchecked, as are films of Sb, Bi and compounds.", "properties": {"work of adhesion": {"bar": "missed, with an error in a change of 0.73 J/m² where at most 0.45 was allowed, and 73% of signs right where 80% were needed", "least_change_taken_as_resolved": "0.8 J/m²"}}, "failed": {"a work of adhesion's change between two substrates": "an error in a change of 0.68 J/m², against a bar of 0.45 and 0.60 for predicting no change"}}, "work_of_adhesion_J_per_m2": 0.82, "work_to_part_J_per_m2": 0.82, "work_to_part_before_sides_relax_J_per_m2": 1.65, "work_to_part_by_PET_MAD_J_per_m2": 0.52, "given_back_as_sides_relax_J_per_m2": {"film": 0.16, "ceramic": 0.67}, "contact_angle_degrees": 125, "metal_surface_energy_J_per_m2": 1.89, "ceramic_surface_energy_mean_of_both_faces_J_per_m2": 1.45, "first_layer_above_highest_ceramic_atom_angstrom": 1.81, "first_layer_to_nearest_ceramic_atom": {"Pd–O": {"least_angstrom": 2.05, "mean_angstrom": 2.78, "film_atoms": 12, "film_atoms_near_the_least": 4, "near_means_within_angstrom": 0.35}, "Pd–Si": {"least_angstrom": 3.23, "mean_angstrom": 3.74, "film_atoms": 12, "film_atoms_near_the_least": 6, "near_means_within_angstrom": 0.35}, "Pd–Al": {"least_angstrom": 2.72, "mean_angstrom": 3.34, "film_atoms": 12, "film_atoms_near_the_least": 4, "near_means_within_angstrom": 0.35}}, "in_the_top_angstrom_of_a_cell_of_the_bare_face": "4 O, 2 Si and 2 Al", "area_angstrom2": 75.2, "film_principal_strains": [0.0016, -0.0456], "angle_as_laid_between_film_shortest_in_plane_bond_and_face_shortest_repeat_degrees": 0.0, "k_mesh": [3, 3, 1], "electron_barrier_with_HSE06_edges_eV": 3.51, "ceramic_HSE06_gap_on_its_mesh_eV": 6.85, "barrier_range_over_the_middle_atoms_eV": 0.59, "barrier_definition": "The bulk's HSE06 conduction edge, lined up on the electrostatic potential at the slab's middle atoms, less the slab's r²SCAN+rVV10 Fermi level. The range is the span of those atoms' line-ups. That span is between single sites of a thin, relaxed slab, and isn't the mean's error. In 173 test designs the innermost atoms alone moved the mean by at most about 0.25 eV.", "bulk_HSE06_and_r2SCAN_edges_seconds_on_16_CPUs": 148, "crystals": ["Al₂SiO₅ is indexed in Pnnm, with a = 7.768 Å, b = 7.879 Å, c = 5.551 Å, as DFT relaxed it. It started from the Crystallography Open Database's entry 2101671, which PET-MAD relaxed first."], "structure_relaxed_by_PET_MAD": {"cell_angstrom": [[0.0, 7.879, 0.0], [-9.548, 0.0, 0.0], [0.0, 0.0, 28.386]], "elements": ["O", "O", "O", "O", "Si", "Si", "Al", "Al", "Al", "Al", "O", "O", "O", "O", "O", "O", "O", "O", "O", "O", "O", "O", "Al", "Al", "Al", "Al", "Si", "Si", "O", "O", "O", "O", "O", "O", "O", "O", "Si", "Si", "Al", "Al", "Al", "Al", "O", "O", "O", "O", "O", "O", "O", "O", "O", "O", "O", "O", "Al", "Al", "Al", "Al", "Si", "Si", "O", "O", "O", "O", "Pd", "Pd", "Pd", "Pd", "Pd", "Pd", "Pd", "Pd", "Pd", "Pd", "Pd", "Pd", "Pd", "Pd", "Pd", "Pd", "Pd", "Pd", "Pd", "Pd", "Pd", "Pd", "Pd", "Pd", "Pd", "Pd", "Pd", "Pd", "Pd", "Pd", "Pd", "Pd", "Pd", "Pd", "Pd", "Pd", "Pd", "Pd", "Pd", "Pd", "Pd", "Pd", "Pd", "Pd", "Pd", "Pd", "Pd", "Pd"], "positions_angstrom": [[-2.531, 2.836, 5.5], [-7.305, 1.103, 5.501], [-9.317, 2.972, 5.743], [-4.543, 0.967, 5.743], [-8.151, 2.102, 6.405], [-3.377, 1.837, 6.405], [-6.015, 0.348, 6.413], [-1.241, 3.59, 6.412], [-2.513, 6.768, 7.293], [-7.286, 5.05, 7.292], [-7.08, 3.266, 6.986], [-2.306, 0.673, 6.986], [-6.903, 6.795, 7.153], [-2.129, 5.022, 7.153], [-4.192, 6.745, 7.666], [-8.966, 5.073, 7.666], [-8.707, 1.139, 7.701], [-3.933, 2.8, 7.701], [-6.07, 1.129, 8.038], [-1.296, 2.809, 8.038], [-5.854, 4.717, 8.269], [-1.08, 7.101, 8.269], [-5.653, 2.854, 8.237], [-0.879, 1.085, 8.238], [-7.319, 0.048, 8.715], [-2.545, 3.891, 8.714], [-4.902, 5.906, 8.825], [-0.128, 5.912, 8.825], [-3.765, 5.032, 9.601], [-8.539, 6.787, 9.601], [-5.779, 6.835, 9.797], [-1.005, 4.984, 9.798], [-0.842, 1.057, 10.098], [-5.616, 2.882, 10.098], [-2.851, 2.824, 10.305], [-7.626, 1.115, 10.305], [-1.714, 1.969, 11.13], [-6.489, 1.971, 11.13], [-8.908, 7.886, 11.101], [-4.136, 3.933, 11.1], [-0.983, 5.006, 11.616], [-5.756, 6.814, 11.616], [-0.802, 3.151, 11.768], [-5.579, 0.79, 11.772], [-5.416, 5.043, 11.771], [-0.641, 6.776, 11.772], [-7.521, 6.831, 12.053], [-2.747, 4.988, 12.055], [-2.381, 1.06, 12.346], [-7.156, 2.882, 12.345], [-9.261, 1.083, 12.594], [-4.488, 2.858, 12.593], [-9.071, 4.693, 12.807], [-4.295, 7.128, 12.805], [-8.913, 2.827, 12.892], [-4.139, 1.115, 12.893], [-0.92, 7.759, 13.279], [-5.694, 4.063, 13.278], [-3.352, 5.884, 13.292], [-8.126, 5.937, 13.292], [-6.867, 5.245, 14.024], [-2.093, 6.578, 14.027], [-9.05, 6.924, 14.167], [-4.277, 4.898, 14.167], [-16.079, 8.525, 15.926], [-18.483, 9.909, 15.634], [-11.314, 8.582, 15.907], [-13.71, 9.768, 15.626], [-16.086, 11.095, 15.901], [-18.487, 12.458, 16.094], [-11.306, 11.152, 15.922], [-13.682, 12.377, 16.178], [-16.083, 5.882, 16.139], [-18.456, 7.299, 16.182], [-11.308, 5.915, 16.136], [-13.713, 7.22, 16.1], [-15.273, 7.21, 18.345], [-17.631, 8.551, 18.324], [-10.495, 7.245, 18.386], [-12.862, 8.544, 18.304], [-15.227, 9.83, 18.245], [-17.636, 11.138, 18.302], [-10.454, 9.851, 18.246], [-12.858, 11.131, 18.321], [-15.269, 12.435, 18.384], [-17.657, 5.897, 18.404], [-10.499, 12.47, 18.342], [-12.883, 5.903, 18.404], [-14.414, 5.904, 20.639], [-16.801, 7.217, 20.639], [-9.641, 5.904, 20.639], [-12.028, 7.217, 20.639], [-14.414, 8.53, 20.639], [-16.801, 9.843, 20.639], [-9.641, 8.53, 20.639], [-12.028, 9.843, 20.639], [-14.414, 11.157, 20.639], [-16.801, 12.47, 20.639], [-9.641, 11.157, 20.639], [-12.028, 12.47, 20.639], [-16.006, 8.53, 22.886], [-18.393, 9.843, 22.886], [-11.232, 8.53, 22.886], [-13.619, 9.843, 22.886], [-16.006, 11.157, 22.886], [-18.393, 12.47, 22.886], [-11.232, 11.157, 22.886], [-13.619, 12.47, 22.886], [-16.006, 5.904, 22.886], [-18.393, 7.217, 22.886], [-11.232, 5.904, 22.886], [-13.619, 7.217, 22.886]]}, "structure_relaxed_by_DFT": {"cell_angstrom": [[0.0, 7.879, 0.0], [-9.548, 0.0, 0.0], [0.0, 0.0, 28.386]], "elements": ["O", "O", "O", "O", "Si", "Si", "Al", "Al", "Al", "Al", "O", "O", "O", "O", "O", "O", "O", "O", "O", "O", "O", "O", "Al", "Al", "Al", "Al", "Si", "Si", "O", "O", "O", "O", "O", "O", "O", "O", "Si", "Si", "Al", "Al", "Al", "Al", "O", "O", "O", "O", "O", "O", "O", "O", "O", "O", "O", "O", "Al", "Al", "Al", "Al", "Si", "Si", "O", "O", "O", "O", "Pd", "Pd", "Pd", "Pd", "Pd", "Pd", "Pd", "Pd", "Pd", "Pd", "Pd", "Pd", "Pd", "Pd", "Pd", "Pd", "Pd", "Pd", "Pd", "Pd", "Pd", "Pd", "Pd", "Pd", "Pd", "Pd", "Pd", "Pd", "Pd", "Pd", "Pd", "Pd", "Pd", "Pd", "Pd", "Pd", "Pd", "Pd", "Pd", "Pd", "Pd", "Pd", "Pd", "Pd", "Pd", "Pd", "Pd", "Pd"], "positions_angstrom": [[-2.531, 2.836, 5.5], [-7.305, 1.103, 5.501], [-9.317, 2.972, 5.743], [-4.543, 0.967, 5.743], [-8.151, 2.102, 6.405], [-3.377, 1.837, 6.405], [-6.015, 0.348, 6.413], [-1.241, 3.59, 6.412], [-2.513, 6.768, 7.293], [-7.286, 5.05, 7.292], [-7.08, 3.266, 6.986], [-2.306, 0.673, 6.986], [-6.903, 6.795, 7.153], [-2.129, 5.022, 7.153], [-4.192, 6.745, 7.666], [-8.966, 5.073, 7.666], [-8.707, 1.139, 7.701], [-3.933, 2.8, 7.701], [-6.07, 1.129, 8.038], [-1.296, 2.809, 8.038], [-5.854, 4.717, 8.269], [-1.08, 7.101, 8.269], [-5.653, 2.854, 8.237], [-0.879, 1.085, 8.238], [-7.319, 0.048, 8.715], [-2.545, 3.891, 8.714], [-4.902, 5.906, 8.825], [-0.128, 5.912, 8.825], [-3.765, 5.032, 9.601], [-8.539, 6.787, 9.601], [-5.779, 6.835, 9.797], [-1.005, 4.984, 9.798], [-0.851, 1.055, 10.085], [-5.625, 2.883, 10.085], [-2.86, 2.823, 10.293], [-7.634, 1.115, 10.294], [-1.724, 1.965, 11.121], [-6.497, 1.973, 11.121], [-8.913, 7.883, 11.094], [-4.14, 3.934, 11.094], [-0.986, 4.999, 11.614], [-5.76, 6.817, 11.614], [-0.816, 3.146, 11.764], [-5.59, 0.791, 11.766], [-5.42, 5.05, 11.755], [-0.645, 6.766, 11.755], [-7.526, 6.832, 12.045], [-2.752, 4.983, 12.045], [-2.394, 1.053, 12.33], [-7.168, 2.885, 12.331], [-9.277, 1.073, 12.564], [-4.504, 2.865, 12.564], [-9.082, 4.689, 12.792], [-4.307, 7.127, 12.791], [-8.927, 2.811, 12.894], [-4.153, 1.126, 12.896], [-0.938, 7.752, 13.249], [-5.713, 4.064, 13.249], [-3.366, 5.881, 13.273], [-8.14, 5.935, 13.273], [-6.887, 5.228, 14.008], [-2.112, 6.587, 14.008], [-9.072, 6.917, 14.145], [-4.299, 4.9, 14.145], [-16.116, 8.542, 15.927], [-18.509, 9.932, 15.514], [-11.34, 8.584, 15.913], [-13.735, 9.76, 15.513], [-16.113, 11.107, 15.914], [-18.522, 12.457, 16.083], [-11.343, 11.15, 15.926], [-13.718, 12.381, 16.151], [-16.12, 5.893, 16.122], [-18.493, 7.311, 16.151], [-11.347, 5.92, 16.122], [-13.748, 7.236, 16.083], [-15.286, 7.217, 18.326], [-17.633, 8.556, 18.29], [-10.5, 7.241, 18.36], [-12.862, 8.545, 18.277], [-15.219, 9.835, 18.227], [-17.636, 11.142, 18.276], [-10.445, 9.852, 18.226], [-12.86, 11.131, 18.289], [-15.274, 12.446, 18.36], [-17.67, 5.899, 18.372], [-10.513, 12.47, 18.326], [-12.896, 5.909, 18.372], [-14.396, 5.902, 20.604], [-16.783, 7.215, 20.604], [-9.623, 5.902, 20.604], [-12.01, 7.215, 20.604], [-14.396, 8.528, 20.604], [-16.783, 9.841, 20.604], [-9.623, 8.528, 20.604], [-12.01, 9.841, 20.604], [-14.396, 11.154, 20.604], [-16.783, 12.468, 20.604], [-9.623, 11.154, 20.604], [-12.01, 12.468, 20.604], [-15.988, 8.528, 22.851], [-18.375, 9.841, 22.851], [-11.214, 8.528, 22.851], [-13.601, 9.841, 22.851], [-15.988, 11.154, 22.851], [-18.375, 12.468, 22.851], [-11.214, 11.154, 22.851], [-13.601, 12.468, 22.851], [-15.988, 5.902, 22.851], [-18.375, 7.215, 22.851], [-11.214, 5.902, 22.851], [-13.601, 7.215, 22.851]]}, "run_times": ["search of a film's placings with PET-MAD (112 atoms): 111 s on 16 vCPUs (Intel Xeon).", "r²SCAN+rVV10 relaxation of a slab, 5 runs (48 to 112 atoms): 63 to 240 s each on 16 vCPUs (AMD EPYC, Intel Xeon).", "r²SCAN+rVV10 levels of a slab (112 atoms): 99 s on 16 vCPUs (AMD EPYC)."]}